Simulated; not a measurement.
{"property": "adsorption energy", "adsorbate": "Hf(OEt)4", "adsorbate_name": "tetraethoxohafnium", "adsorbate_formula": "C8H20HfO4", "surface": "amorphous SiO₂ with 4.1 OH per nm²", "series": ["Adsorption of compounds of Hf on amorphous SiO₂ with 4.1 OH per nm², changing the ligands", "Adsorption of Hf(OEt)4 on the metals, nitrides and oxides that meet in selective deposition, changing the surface", "Adsorption of Hf(OEt)4 on amorphous SiO₂, changing how the surface is ended"], "definition": "The energy of the slab with one adsorbate, less those of the relaxed clean slab and the free adsorbate, so that a negative one means binding. It has no zero-point, thermal or spin–orbit term.", "method": "Plane-wave PAW DFT, with a dipole correction and Gaussian smearing of 0.01 eV, extrapolated to none. r²SCAN+rVV10 relaxed the slabs at a cutoff of 570 eV with the Γ point. rev-vdW-DF2, RPBE-D3, HSE06-D3 and ωB97M-V are self-consistent single points on those structures, at 510 eV (570 for ωB97M-V). D3 is the dftd3 library's, with zero damping for RPBE and Becke–Johnson damping for HSE06. The free adsorbate is in a box, at Γ, relaxed from a conformer that the learned potential OrbMol chose. The DFT code's cutoffs are the middle of a smooth edge, and its single points have its search for lower electronic states. The slab's runs have no spin, and that with the adsorbate was tested for a magnetic state.", "slab": "The slab was cut from a glass that the learned potential PET-MAD-S 1.6 quenched from the melt, and that r²SCAN+rVV10 relaxed to zero stress. Its lower part is held, and the cut bonds there are capped with H or OH. That potential chose which silanols to condense, and annealed the top, and r²SCAN+rVV10 then chose among several forms. The cell holds 2 copies of that patch, and the counts and areas in its description are for one. Its cell has 120 O, 58 Si and 24 H, and one adsorbate on one side, which is 0.34 per nm².", "search": "The learned potential PET-MAD with D3 and another learned potential proposed poses from 240 starts and 48 further moves. DFT took a few steps in 12 trials, and went on to relax 5. The search was for the whole molecule, and didn't look for its reactions, whose products may lie much lower. Starts were put in contact, so a barrier may lie between the gas and a structure here.", "known_errors": "Against 14 measured energies of small molecules on hydroxylated silica, r²SCAN+rVV10 failed our check. It missed them by 0.51 eV on average (95% of their mean), mostly binding too strongly, and changes between like cases by 0.30 eV (326%). The other methods' errors in the energies were 83% in rev-vdW-DF2, 78% in RPBE-D3, 101% in HSE06-D3 and 93% in ωB97M-V. All but one of those cases set a powder against the best site of a small patch of glass, which has deep hollows and strained Si. They leave out additions across a Si–O bond, by a rule made after the first results. On quartz, the one crystal, r²SCAN+rVV10's error was 5%. None of those adsorbates had Hf. In 76 adsorptions of molecules on silicon and, less often, its oxide and nitride, mostly weak ones, the mean differences from our values corrected to CCSD(T) were 8% (0.05 eV) for r²SCAN+rVV10, 10% for rev-vdW-DF2, 12% for ωB97M-V, 15% for RPBE-D3 and 17% for HSE06-D3. In 70 random cases, two searches that were at least as thorough as this one differed by over 0.05 eV in five (by up to 1.2 eV, or about 50%), and in a sixth only one of them found a minimum with the molecule whole. So a lower structure is missed in a few per cent or more. In 25 cases, 1.3 to 2 times the area moved the energy by 0.02 eV on average (1%), and 0.19 at most. In 27 cases on nine crystalline faces, a slab half as thick again moved it by 0.01 eV on average (1%) and 0.08 at most, but on rutile TiO₂(110) the thickness moved it by up to 0.3 eV (12%). ", "notes": ["This is one patch of 1.5 nm² of one glass, whose sites differ from each other and from other patches'. It has strained small rings, and hollows about 5 Å deep.", "The energies count from a single molecule, but its vapour can be largely dimers or larger clusters, from which it would bind less strongly.", "The energies here count from a higher, metastable form."], "adsorption_energy_eV": {"r²SCAN+rVV10": -1.52, "rev-vdW-DF2": -1.33, "RPBE-D3": -1.31, "HSE06-D3": -1.5, "ωB97M-V": -1.45}, "agreement": "The 5 functionals agree on the sign. They span 0.21 eV, or 14% of r²SCAN+rVV10's value.", "lower_product_from_another_start": {"about": "So in r²SCAN+rVV10 the whole adsorbate is at best metastable. The barrier to this wasn't calculated and may be high, and other products may lie lower.", "binding": "It is split into C6H15HfO3 (bonded to the surface's O) and C2H5O (bonded to the surface's Si). Within the adsorbate 1 Hf–O bond opened. Within the slab 1 Si–O bond opened.", "energy_from_the_same_zero_eV": {"r²SCAN+rVV10": -1.97, "rev-vdW-DF2": -1.68, "RPBE-D3": -1.58, "HSE06-D3": -1.94, "ωB97M-V": -2.04}}, "log10_of_the_desorption_rate_per_s": {"about": "Only an estimate, which takes the binding energy for the barrier. Its prefactor of 1e16 per second is assumed, and could be off by two or three powers of ten. Each 0.1 eV of error in the energy is about another, and r²SCAN+rVV10 mostly binds too strongly, so the true rate is probably higher, and may lie outside the range. A reaction may come first.", "150 °C": {"r²SCAN+rVV10": -2, "range_over_the_functionals": [-2, 0]}, "300 °C": {"r²SCAN+rVV10": 3, "range_over_the_functionals": [3, 4]}}, "in_r²SCAN+rVV10": {"geometry": {"about": "A bond here is a distance within 0.4 Å of the sum of two covalent radii, or 0.3 Å with H.", "binding": "Its Hf is bonded to 1 O of the surface. It accepts 2 hydrogen bonds.", "bonds_to_the_surface": {"adsorbate Hf (which had bonds to 4 O) to surface O (which had bonds to 1 H and 1 Si)": {"ang": [2.37], "bond_index_ICOBI": [0.23]}}, "hydrogen_bonds_ang": [{"surface O–H···O": 1.53}, {"surface O–H···O": 1.65}], "height_of_its_lowest_C_over_the_outermost_O_ang": -0.41, "its_most_changed_bonds_free_and_adsorbed_ang": {"Hf–O": [[1.922, 2.007], [1.918, 2.002], [1.922, 1.906], [1.915, 1.905]], "C–O": [[1.397, 1.435], [1.397, 1.431], [1.398, 1.405], [1.398, 1.404]]}, "largest_move_in_the_slab_but_for_H_ang": {"O": 0.36}, "shortest_distance_to_its_periodic_images_ang": 8.85}, "parts_of_the_energy_eV": {"straining_the_slab": 0.41, "straining_the_adsorbate": 0.43, "joining_the_two_in_those_shapes": -2.36}, "rVV10's_term_within_the_whole_eV": -0.55, "bader_charges_e": {"net_on_the_adsorbate's_atoms": 0.09, "at_its_closest_bonds_before_and_after": {"adsorbate Hf (which had bonds to 4 O)": [2.65, 2.66], "surface O (which had bonds to 1 H and 1 Si)": [-1.44, -1.45]}}, "dipole_of_the_free_adsorbate_debye": 0.96, "shift_of_the_vacuum_level_on_adsorption_eV": -0.21, "other_relaxed_structures": [{"binding": "Its Hf is bonded to 1 O of the surface. It accepts 2 hydrogen bonds.", "closest_bonds": ["adsorbate Hf (which had bonds to 4 O) to surface O (which had bonds to 1 H and 1 Si), 2.36 Å"], "energy_from_the_same_zero_eV": -1.49}, {"binding": "No atom of it is within bonding distance of the surface. It accepts 2 hydrogen bonds.", "energy_from_the_same_zero_eV": -1.44}, {"binding": "Its Hf is bonded to 1 O of the surface; 1 of its O is bonded to 1 Si of the surface. It accepts 1 hydrogen bond.", "closest_bonds": ["adsorbate Hf (which had bonds to 4 O) to surface O (which had bonds to 1 H and 1 Si), 2.25 Å", "adsorbate O (which had bonds to 1 C and 1 Hf) to surface Si (which had bonds to 4 O), 1.94 Å"], "energy_from_the_same_zero_eV": -1.43}], "structure": {"about": "In Å, from the slab's nearest atom, with z along the outward normal.", "cell_ang": [[16.904, 0.0, 0.0], [-0.008, 17.164, 0.0], [0.0, 0.0, 35.0]], "adsorbate": ["Hf 1.45 -2.41 1.37", "C 4.61 -0.31 2.40", "C 4.62 -1.77 1.97", "O 3.33 -2.19 1.60", "H 5.61 0.01 2.67", "H 4.25 0.32 1.59", "H 3.95 -0.17 3.26", "H 5.29 -1.91 1.12", "H 4.97 -2.40 2.79", "C -0.72 -4.90 3.29", "C 0.12 -3.84 3.98", "O 0.80 -3.05 3.04", "H -0.10 -5.56 2.69", "H -1.46 -4.44 2.64", "H -1.25 -5.51 4.03", "H 0.85 -4.31 4.65", "H -0.51 -3.19 4.59", "C 0.17 1.32 2.59", "C -0.39 -0.07 2.32", "O 0.37 -0.72 1.29", "H 1.20 1.26 2.93", "H 0.13 1.93 1.69", "H -0.42 1.81 3.36", "H -1.43 -0.01 1.99", "H -0.36 -0.68 3.23", "C 1.64 -6.21 -0.13", "C 1.66 -4.79 -0.67", "O 0.90 -3.91 0.17", "H 2.11 -6.25 0.85", "H 0.62 -6.57 -0.05", "H 2.20 -6.87 -0.80", "H 2.68 -4.42 -0.76", "H 1.21 -4.77 -1.67"], "nearest_atoms_of_the_slab": ["H 0.00 0.00 0.00", "H -0.64 -4.34 -0.24", "H 1.25 -2.18 -1.36", "O 1.84 -1.63 -0.84", "H -1.93 0.03 -0.45", "O -0.40 0.44 -0.83", "O -1.47 -4.71 -0.64", "O -2.77 -0.46 -0.27", "O 4.21 -0.42 -1.05", "O 1.33 -5.82 -4.22", "O -1.03 -3.56 -3.00", "O 0.43 2.94 -1.05", "O 3.01 -3.74 -3.78", "O 3.49 -9.69 -1.49", "Si 1.86 -4.37 -4.77", "O 0.38 -8.17 -3.16", "O 6.95 -0.76 -1.55", "Si 0.49 1.46 -1.69", "Si -2.14 -4.08 -1.93", "Si 5.44 -0.68 -2.09", "O 0.97 -10.12 -1.50", "H 1.05 3.64 -1.29", "O 0.69 -3.26 -4.88", "Si 0.21 -7.01 -4.29", "Si 2.71 -0.52 -1.70", "O -1.22 -6.33 -4.06", "O 2.05 0.93 -1.66", "O -1.48 -9.32 -1.55"]}}, "orbital_levels_from_the_vacuum_eV": {"about": "A thin slab's edges differ from a thick crystal's, and may be those of either face. An empty level within 1.2 eV of the vacuum is left out.", "r²SCAN+rVV10": {"clean_slab_over_the_whole_zone": {"highest_filled": -8.15, "lowest_empty": -1.93}, "free_adsorbate": {"highest_filled": -6.16}, "with_the_adsorbate_on_the_mesh": {"highest_filled": -6.61, "lowest_empty": -1.73, "shares_of_those_on_the_adsorbate": [0.99, 0.03]}}, "HSE06": {"clean_slab_over_the_whole_zone": {"highest_filled": -9.09, "lowest_empty": -1.75}, "free_adsorbate": {"highest_filled": -6.97}, "with_the_adsorbate_on_the_mesh": {"highest_filled": -7.4, "lowest_empty": -1.53, "shares_of_those_on_the_adsorbate": [0.99, 0.04]}}}, "runs_below": "They are those on the slab with its adsorbate, and any that ran out of memory. The references' had like inputs, and are left out with their warnings. The first steps were stopped after six on purpose, which the DFT code can call a failure.", "run_times": ["relaxations with a learned potential, and not DFT (235 atoms): 91 s on one shared H100.", "search for poses with the learned potential PET-MAD-S 1.6.0 and D3 (235 atoms): 5,353 s on 16 vCPUs (AMD EPYC).", "run in the DFT code that needed more memory, 12 runs: 41 to 97 s each on 8 vCPUs (AMD EPYC, Intel Xeon).", "r²SCAN+rVV10 first steps from several poses in the DFT code, 4 runs (235 atoms): 361 to 888 s each on 16 vCPUs (AMD EPYC).", "r²SCAN+rVV10 relaxation, 5 runs (235 atoms): 388 to 1,106 s each on 16 vCPUs (AMD EPYC).", "run in the DFT code that needed more memory, 5 runs: 269 to 416 s each on 16 vCPUs (AMD EPYC).", "r²SCAN+rVV10 single point, 5 runs (235 atoms): 225 to 342 s each on 32 vCPUs (AMD EPYC, Intel Xeon).", "rev-vdW-DF2 and RPBE single points, 2 runs (235 atoms): 93 s each on 16 vCPUs (AMD EPYC).", "HSE06 single point, 2 runs (235 atoms): 26 to 34 s each on one H200.", "ωB97M-V single point (235 atoms): 105 s on one H200.", "ωB97M-V single point (235 atoms): 95 s on one H100."]}